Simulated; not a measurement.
{"formula": "Ca4Ni2CuC5", "space_group": "C2/m", "property": "electric field gradients and quadrupole couplings", "method": {"name": "r²SCAN", "program": "our DFT code", "known_error": "In our tests on 74 crystals, 83 quadrupole couplings of various elements lay typically 10% from the measured ones, and within 25% four times in five, though small ones can be far off."}, "notes": ["The gradients are for atoms at rest. Vzz is the tensor's principal value of largest size. A coupling is the size of eQVzz/h, for the isotope's tabulated quadrupole moment Q (Stone, IAEA, INDC(NDS)-0833, 2021). A site's number counts its element's sites in the structure's order.", "The gradient at Ni is less sure than the known error says. In our repeats of gradients over 0.3 × 10²¹ V/m² that passed our other checks, our DFT code's and VASP's sizes differed by over a quarter at 17 of 48 sites of Ni and 12 of 44 of Ir, against 4% of all others."], "caution": "Some of these results are doubtful; see the notes after them.", "values": {"sites": {"Ca1": {"Vzz_1e21_V_per_m2": 2.56, "asymmetry": 0.23, "isotope": "43Ca", "quadrupole_coupling_size_MHz": 2.53, "highest_NQR_line_MHz": 0.539}, "Ca2": {"Vzz_1e21_V_per_m2": -3.37, "asymmetry": 0.32, "isotope": "43Ca", "quadrupole_coupling_size_MHz": 3.32, "highest_NQR_line_MHz": 0.704}, "Ni": {"Vzz_1e21_V_per_m2": -5.44, "asymmetry": 0.94, "isotope": "61Ni", "quadrupole_coupling_size_MHz": 21.3, "highest_NQR_line_MHz": 12.1}, "Cu": {"Vzz_1e21_V_per_m2": 8.91, "asymmetry": 1.0, "isotope": "63Cu", "quadrupole_coupling_size_MHz": 47.4, "highest_NQR_line_MHz": 27.4}, "C1": {"Vzz_1e21_V_per_m2": 2.67, "asymmetry": 0.89}, "C2": {"Vzz_1e21_V_per_m2": -4.46, "asymmetry": 0.07}, "C3": {"Vzz_1e21_V_per_m2": -5.38, "asymmetry": 0.06}}}, "structure": {"cell": {"a": 11.11, "b": 3.821, "c": 9.702, "beta": 113.03}, "sites": [["Ca", "4i", 0.1011, 0, 0.3989], ["Ca", "4i", 0.2532, 0, 0.835], ["Ni", "4i", 0.4575, 0, 0.1623], ["Cu", "2a", 0, 0, 0], ["C", "2b", 0, 0.5, 0], ["C", "4i", 0.3259, 0, 0.3876], ["C", "4i", 0.3966, 0, 0.3086]], "relaxed_in": "r²SCAN", "starting_structure": "a calculated one, made by putting other elements into a structure from the Materials Project or the Crystallography Open Database and relaxing it with the learned potential PET-OMat"}, "ground_state": {"method": "r²SCAN", "program": "our DFT code", "energy_above_hull_meV_per_atom": 24, "magnetic_order": "none"}, "notes_on_the_results": {"notes": ["By Löwdin's projections, Cu's d orbitals hold 9.62 electrons, and dxy + dx²−y² − (dxz + dyz)/2 − dz² is −0.10, with z along the axis of Vzz. These counts move charge from anions to cations, so they compare only between sites with like neighbours, and to about 0.03 electron. A positive imbalance makes Vzz more positive, but uneven p orbitals, which aren't counted, often outweigh it.", "At Ca1, Ca2, Ni, C1, C2 and C3, a coarser mesh of k-points may change the gradient by up to a quarter, or by 0.04 × 10²¹ V/m² where it is small.", "Where the asymmetry is near 1, Vzz's sign and axis say little."]}, "run_times": {"this_property": ["Our DFT code, r²SCAN single point with electric field gradients, 2 runs (12 atoms): 21 s (1,080 k-points) and 22 s (540 k-points) on 16 vCPUs (AMD EPYC).", "Our DFT code, r²SCAN single point (12 atoms, 540 k-points): 23 s on 16 vCPUs (AMD EPYC).", "Together these used 18 vCPU-minutes."]}}